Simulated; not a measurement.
{"formula": "Cs5CrCl8", "space_group": "Cmmm", "property": "orbital make-up of the electronic states", "method": {"name": "r²SCAN+U+rVV10 (U = 1 eV on Cr), with Löwdin's projections of the states", "program": "our DFT code", "known_error": "In our tests on eleven compounds of Cr to Ni, VASP's U, which acts on other orbitals than our DFT code's, gave the d states 1 to 9 points more of the valence edge, in one made the lowest empty state another band's, and moved the d states' centre up by up to 0.4 eV and the anion's p down by up to 0.6 in the five where those were compared, while another choice of orbitals often changes a share by 10 to 60% of itself."}, "notes": ["Our DFT code projects the states on free atoms' orbitals, made orthogonal by Löwdin's method, and our own script averages over energy, so counts and shares are approximate.", "A shell's centre is the mean energy of the middle 80% of its filled states, over all its element's atoms, and its marks are the means around their 10% and 90% points. Its count includes its share of the bonds, so a formally empty shell has one too.", "Energies are from the valence-band top, and states are counted down to −17 eV. A shell may have gaps between its marks, so its centre is a mean and needn't be a level. Weight in a distant band can pull a mark far out, and the centre too.", "The U lowers the filled states of the shell that it acts on and raises the empty ones, so these figures depend on its size.", "The shares of the highest filled and the lowest empty state are means over any states that are degenerate with them. Those within 0.3 eV can differ, since a flatter band nearby can outweigh that state.", "The rest of the states lies in shells that aren't named, such as most elements' outer s, or in no orbital, as between the atoms. Most metals' empty p shells aren't projected on, so their neighbours' counts and shares take in part of that weight.", "The empty d shell of Cs isn't projected on, so the other atoms' shares take in part of that weight.", "These states are calculated without spin–orbit coupling, which would split Cs 5p.", "The remaining notes are on the crystal's structure and ground state.", "In our tests on five chlorides and bromides, the gap in r²SCAN with a U was up to 1.5 eV too narrow.", "r²SCAN+U+rVV10 can choose the wrong magnetic order, or give one to a crystal that really has none."], "caution": "The crystal's structure or ground state is in some doubt; see the notes after the results.", "structure": {"cell": {"a": 9.697, "b": 13.202, "c": 9.428}, "sites": [["Cs", "2a", 0, 0, 0], ["Cs", "8m", 0.25, 0.25, 0.2548], ["Cr", "2d", 0, 0, 0.5], ["Cl", "4i", 0, 0.2565, 0], ["Cl", "4j", 0, 0.1812, 0.5], ["Cl", "8o", 0.1739, 0, 0.3225]], "relaxed_in": "r²SCAN+U+rVV10 (U = 1 eV on Cr)", "starting_structure": "a guess, made by putting other elements into another crystal's structure, and relaxing or resizing it with learned potentials"}, "values": {"filled_shells": {"Cs 5p": {"electrons_per_atom": 6.0, "centre_eV": -6.21, "lower_mark_eV": -6.4, "upper_mark_eV": -6.0}, "Cr 3d": {"electrons_per_atom": 4.4, "centre_eV": -1.68, "lower_mark_eV": -3.7, "upper_mark_eV": -0.1}, "Cl 3p": {"electrons_per_atom": 5.7, "centre_eV": -0.96, "lower_mark_eV": -2.5, "upper_mark_eV": -0.2}}, "shares_within_0.3_eV_of_the_valence_band_top_percent": {"Cl 3p": 83, "Cr 3d": 14, "the rest": 3}, "shares_within_0.3_eV_of_the_conduction_band_bottom_percent": {"Cr 3d": 61, "Cl 3p": 32, "the rest": 7}, "shares_of_the_highest_filled_state_percent": {"Cl 3p": 52, "Cr 3d": 44, "the rest": 3}, "shares_of_the_lowest_empty_state_percent": {"Cr 3d": 62, "Cl 3p": 31, "the rest": 7}, "other_spins_edge_below_the_valence_band_top_eV": 0.07, "other_spins_edge_above_the_conduction_band_bottom_eV": 1.43, "top_and_bottom_have_opposite_spins": false}, "ground_state": {"method": "r²SCAN+U+rVV10", "program": "our DFT code", "energy_above_hull_meV_per_atom": 89, "magnetic_order": "ferromagnetic", "kind_of_order_is_decided_in_this_method": false}, "notes_on_the_results": {"notes": ["The highest energy at which Cs 5p holds most of the states is −6.03 eV, and the next band begins 2.75 eV above that.", "The remaining notes are on the crystal's structure and ground state.", "The magnetic order is undecided, since the lowest states are too close to rank with confidence. The spins lie 8.2 Å or more apart and hardly couple, so they would be paramagnetic at all but the lowest temperatures.", "The gap depends on the order: in r²SCAN+U+rVV10 and on the same k-points, another state, with opposed spins and no net moment, has a gap that is 0.05 eV wider."]}, "run_times": {"this_property": ["Our DFT code, r²SCAN+U+rVV10 single point with density of states (14 atoms, 48 k-points, 294-point k-mesh for the density of states, spin-polarised): 76 s on 16 vCPUs (Intel Xeon)."]}}